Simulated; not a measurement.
{"formula": "EuBN2", "space_group": "R-3c", "property": "electric field gradients and quadrupole couplings", "method": {"name": "r²SCAN", "program": "dft", "known_error": "In our tests on 74 crystals, none a known magnet or with a U, 83 quadrupole couplings lay typically 10% from the measured ones, but small ones can be far off, and in four salts with nearly degenerate d orbitals Fe's Mössbauer splittings were mostly 1.6 to 3 times too large."}, "notes": ["The gradients are for atoms at rest. Vzz is the tensor's principal value of largest size. A coupling is the size of eQVzz/h, for the isotope's tabulated quadrupole moment Q (Stone, IAEA, INDC(NDS)-0833, 2021). A site's number counts its element's sites in the structure's order.", "Spin–orbit coupling is left out, which can move the gradients at and beside Eu. In our tests it moved some heavy elements' by next to nothing, and Bi's in Bi₂Se₃ by over half.", "The gradients are those of the magnetic state, whose order, uneven filling of the orbitals or slight distortion can give a site a gradient or an asymmetry that the structure's symmetry forbids. Where it makes a site's atoms differ, the largest is given. An NQR line leaves out the hyperfine field of that order, which would split it.", "The remaining notes are on the crystal's structure and ground state.", "r²SCAN can make the volume of a compound of divalent Eu 5% too small. It also binds trivalent Eu too weakly, by about 0.6 eV for each Eu atom beyond its usual error, in our test against measurement.", "r²SCAN can choose the wrong magnetic order in a metal."], "caution": "Some of these results are doubtful; see the notes after them.", "values": {"sites": {"Eu": {"Vzz_1e21_V_per_m2": null}, "B": {"Vzz_1e21_V_per_m2": 2.65, "asymmetry": 0.13, "Vzz_axis": "along c", "isotope": "11B", "quadrupole_coupling_size_MHz": 2.6, "highest_NQR_line_MHz": 1.3}, "N1": {"Vzz_1e21_V_per_m2": 1.88, "asymmetry": 0.6, "isotope": "14N", "quadrupole_coupling_size_MHz": 0.932, "highest_NQR_line_MHz": 0.839}, "N2": {"Vzz_1e21_V_per_m2": -2.75, "asymmetry": 0.43, "isotope": "14N", "quadrupole_coupling_size_MHz": 1.36, "highest_NQR_line_MHz": 1.16}}}, "structure": {"cell": {"a": 11.944, "c": 6.933}, "sites": [["Eu", "18e", 0.4499, 0, 0.25], ["B", "18e", 0.1214, 0, 0.25], ["N", "18e", 0.2435, 0, 0.25], ["N", "18e", 0.8762, 0, 0.25]], "relaxed_in": "r²SCAN", "starting_structure": "a measured one from the Crystallography Open Database"}, "ground_state": {"method": "r²SCAN", "program": "dft", "energy_above_hull_meV_per_atom": 0, "magnetic_order": "ferromagnetic"}, "notes_on_the_results": {"notes": ["In 10²¹ V/m², Vzz comes out as +16.2 (asymmetry 0.05) at Eu. That isn't given as a value, since the f shell isn't half full, and this calculation can't be relied on for which of its orbitals are filled.", "Among the atoms of B, Vzz lies along 3 different directions.", "By Löwdin's projections, B's p orbital along the axis of Vzz holds 0.58 electrons, and the two across it 0.72 each on average. These counts move charge from anions to cations, so they compare only between sites with like neighbours, and to about 0.03 electron. In our tests an imbalance of under 0.2 electron followed the gradient poorly.", "At N1 and N2, a coarser mesh of k-points may change the gradient by up to a quarter, or by 0.04 × 10²¹ V/m² where it is small.", "The remaining notes are on the crystal's structure and ground state.", "Learned potentials relaxed some other structures of this formula and put them higher, and DFT didn't calculate them, so one may still be lower.", "Its Eu has a moment of about 6 μB, which marks it as trivalent, or nearly so. The real trivalent ion has no moment in its ground state, since its orbital moment, which is left out here, cancels its spin. r²SCAN also puts its one empty majority-spin 4f level at or just above the Fermi level, which closes any real gap or makes it far too narrow.", "r²SCAN puts europium's filled 4f states too high, which often closes a gap, and then makes its magnetic order unreliable. In that functional the crystal's electrons nearly fill whole bands, so the real one may well be a semiconductor."]}, "run_times": {"this_property": ["r²SCAN single point with electric field gradients, 2 runs (24 atoms, spin-polarised): 47 s (7×7×7 k-mesh) and 81 s (9×9×9 k-mesh) on 16 vCPUs (AMD EPYC).", "r²SCAN single point (24 atoms, 7×7×7 k-mesh, spin-polarised): 59 s on 16 vCPUs (AMD EPYC).", "Together these used 50 vCPU-minutes."]}}